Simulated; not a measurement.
{"formula": "Fe2Pt", "space_group": "C2/m", "property": "orbital make-up of the electronic states", "method": {"name": "r²SCAN, with Löwdin's projections of the states", "program": "our DFT code", "known_error": "In our tests on 61 crystals, our DFT code and VASP agreed within 0.05 eV on a centre and 1 point on a share nine times in ten, but another choice of orbitals often changes a share by 10 to 60% of itself, and typically moves a centre by 0.1 eV, or by 0.3 for an early metal's d and 0.7 for a metal's p."}, "notes": ["Our DFT code projects the states on free atoms' orbitals, made orthogonal by Löwdin's method, and our own script averages over energy, so counts and shares are approximate.", "A shell's centre is the mean energy of the middle 80% of its filled states, over all its element's atoms, and its marks are the means around their 10% and 90% points. Its count includes its share of the bonds, so a formally empty shell has one too.", "Energies are from the Fermi level, and states are counted down to −12 eV. A shell may have gaps between its marks, so its centre is a mean and needn't be a level. Weight in a distant band can pull a mark far out, and the centre too.", "Densities of states are of both spins, and are converged to about 5%, except beside narrow peaks and in dips. Those at the Fermi level are averaged over about 0.1 eV, so beside a steep edge they take in its tail.", "The rest of the states lies in shells that aren't named, such as most elements' outer s, or in no orbital, as between the atoms. Most metals' empty p shells aren't projected on, so their neighbours' counts and shares take in part of that weight.", "These states are calculated without spin–orbit coupling, which would split Pt 5d.", "The remaining notes are on the crystal's structure and ground state.", "r²SCAN puts the magnetic metals Cr, Fe and Co too low in energy beside many of their compounds, so one that has been made can seem unstable, most of all where that element is among its competing phases.", "r²SCAN can give a metal moments that are too large, or that the real one lacks, and can choose the wrong order."], "caution": "The crystal's structure or ground state is in some doubt; see the notes after the results.", "structure": {"cell": {"a": 9.315, "b": 2.838, "c": 6.396, "beta": 110.18}, "sites": [["Fe", "4i", -0.0161, 0, 0.2578], ["Fe", "4i", 0.3377, 0, 0.4362], ["Pt", "4i", 0.3378, 0, 0.8902]], "relaxed_in": "r²SCAN", "starting_structure": "a calculated one from the Alexandria database"}, "values": {"filled_shells": {"Fe 3d": {"electrons_per_atom": 6.7, "centre_eV": -2.97, "lower_mark_eV": -5.2, "upper_mark_eV": -1.0}, "Pt 5d": {"electrons_per_atom": 9.0, "centre_eV": -3.9, "lower_mark_eV": -6.1, "upper_mark_eV": -1.5}}, "states_at_the_fermi_level_per_eV_per_atom": 0.66, "mean_states_per_eV_per_atom_in_ranges_from_the_fermi_level": {"−1.5 to 0 eV": 0.9, "−0.3 to 0 eV": 0.58, "0 to 0.3 eV": 0.63, "0 to 1.5 eV": 0.71}, "shares_at_the_fermi_level_percent": {"Fe 3d": 66, "Pt 5d": 18, "the rest": 16}, "states_at_the_fermi_level_per_eV_per_atom_of_its_element": {"Fe 3d": 0.65, "Pt 5d": 0.35}}, "ground_state": {"method": "r²SCAN", "program": "our DFT code", "energy_above_hull_meV_per_atom": 53, "magnetic_order": "ferromagnetic"}, "notes_on_the_results": {"notes": ["Within 1.5 eV of the Fermi level the density of states, per eV and atom and averaged over about 0.1 eV, is highest (1.56) at −1.40 eV. Within 1.5 eV of the Fermi level it is lowest (0.54) at −0.25 eV.", "The remaining notes are on the crystal's structure and ground state.", "The crystal's relaxation moved far from the starting structure.", "Another structure of this formula, one from Alexandria in space group I4_1/amd, lies 19 meV per atom below the crystal."]}, "run_times": {"this_property": ["Our DFT code, r²SCAN single point with density of states (6 atoms, 1,014 k-points, 6,336-point k-mesh for the density of states, spin-polarised): 52 s on 16 vCPUs (AMD EPYC)."]}}